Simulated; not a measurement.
{"formula": "Mg2ScNbO6", "space_group": "R3", "property": "Seebeck coefficient against doping and temperature", "of": {"carriers": "electrons"}, "method": {"name": "Boltzmann equation at a constant relaxation time, on r²SCAN's bands with spin–orbit coupling", "program": "The DFT code and BoltzTraP2 26.3.1", "known_error": "In our only tests with gaps over 1 eV in r²SCAN, on three oxides and TiCoSb, whose gaps reach 2.2 eV, it fell short of all 14 measured coefficients, typically by a third."}, "notes": ["BoltzTraP2 interpolated the bands from 274 k-points that symmetry leaves distinct, and misses further points near the edges by about 1 meV.", "Each mass is that of one parabolic band with as many electrons and the same conductivity or Seebeck coefficient.", "The values without an axis are for grains of all orientations side by side.", "While one sign of carrier conducts, the coefficient depends on how the relaxation time changes with energy, and not on its length. The second set of values has scattering in proportion to the density of states, which in doped crystals missed measurements by more, nearly always falling short, and sometimes had the wrong sign.", "Doping only moves the Fermi level in the static crystal's bands, which is crude at 10²¹ per cm³. Phonon drag and polarons are left out, and whether the crystal can be so doped or so heated isn't calculated.", "The remaining notes are on the crystal's structure and ground state.", "In a wide-gap oxide of Ti, V, Nb, Ta, Mo or W, the gap in r²SCAN is typically 0 to 15% below the measured edge of absorption, by our tests."], "caution": "Some of these results are doubtful; see the notes after them.", "structure": {"cell": {"a": 5.201, "c": 14.048}, "sites": [["Mg", "3a", 0, 0, 0], ["Mg", "3a", 0, 0, 0.4969], ["Sc", "3a", 0, 0, 0.7118], ["Nb", "3a", 0, 0, 0.2074], ["O", "9b", 0.0324, 0.3447, 0.2696], ["O", "9b", 0.0401, 0.6702, 0.7735]], "relaxed_in": "r²SCAN", "starting_structure": "a calculated one from the Alexandria database"}, "values": {"net_doping_per_cm3": [1e+18, 1e+19, 1e+20, 1e+21], "seebeck_coefficient_microvolt_per_K": {"300 K": [-771, -572, -375, -188], "600 K": [-850, -652, -453, -258], "900 K": [-882, -683, -485, -287]}, "seebeck_coefficient_with_scattering_by_density_of_states_microvolt_per_K": {"300 K": [-698, -500, -306, -135], "600 K": [-814, -616, -418, -229], "900 K": [-862, -664, -466, -270]}, "seebeck_coefficient_by_axis_microvolt_per_K": {"a": {"300 K": [-771, -572, -375, -188], "600 K": [-847, -648, -450, -254], "900 K": [-877, -678, -480, -282]}, "c": {"300 K": [-771, -572, -375, -188], "600 K": [-857, -659, -460, -265], "900 K": [-893, -694, -496, -298]}}, "conductivity_over_relaxation_time_1e18_per_ohm_m_s": {"300 K": [0.0075, 0.075, 0.74, 6.7], "600 K": [0.0055, 0.055, 0.55, 5.2], "900 K": [0.0045, 0.045, 0.45, 4.4]}, "conductivity_over_relaxation_time_by_axis_1e18_per_ohm_m_s": {"a": {"300 K": [0.0079, 0.079, 0.78, 7.1], "600 K": [0.0057, 0.057, 0.57, 5.5], "900 K": [0.0047, 0.047, 0.46, 4.5]}, "c": {"300 K": [0.0067, 0.067, 0.66, 5.9], "600 K": [0.005, 0.05, 0.5, 4.8], "900 K": [0.0043, 0.043, 0.43, 4.2]}}, "fermi_level_above_the_conduction_band_bottom_eV": {"300 K": [-0.17, -0.11, -0.05, 0.02], "600 K": [-0.4, -0.28, -0.16, -0.04], "900 K": [-0.65, -0.47, -0.29, -0.1]}, "conductivity_mass_in_electron_masses": {"300 K": [3.8, 3.8, 3.8, 4.2], "600 K": [5.1, 5.1, 5.2, 5.4], "900 K": [6.2, 6.2, 6.2, 6.4]}, "seebeck_mass_in_electron_masses": {"300 K": [8.6, 8.6, 8.6, 8.6], "600 K": [7.9, 7.9, 7.9, 7.8], "900 K": [6.7, 6.7, 6.7, 6.6]}, "highest_power_factor_over_relaxation_time_1e10_W_per_m_K2_s": {"300 K": 24, "600 K": 35, "900 K": 36}, "doping_at_that_power_factor_per_cm3": {"300 K": 1e+21, "600 K": 1e+21, "900 K": 1e+21}, "seebeck_coefficient_at_that_power_factor_microvolt_per_K": {"300 K": -188, "600 K": -258, "900 K": -287}, "gap_of_these_bands_eV": 4.23}, "ground_state": {"method": "r²SCAN", "program": "dft", "energy_above_hull_meV_per_atom": 21, "magnetic_order": "none"}, "notes_on_the_results": {"notes": ["The bands have a gap of 4.23 eV, against a gap of 4.28 eV without spin–orbit coupling.", "Within 0.3 eV of their bottom, the conduction bands have minima at a point near k = (0.42, 0.21, 0.06) (6 valleys, in one spin–orbit branch), at a point near k = (0.31, 0.1, 0.43) (6 valleys, in one spin–orbit branch, 0.01 eV higher), at a point near k = (0.42, 0.24, 0.07) (6 valleys, in one spin–orbit branch, 0.06 eV higher), at a point near k = (0.31, 0.21, 0.2) (6 valleys, in one spin–orbit branch, 0.12 eV higher) and further off at other points. Here k is in the reciprocal axes of the conventional cell. Valleys with a barrier of under 15 meV between them count as one. Where the coupling parts the spins, a valley that is named for a point may lie beside it.", "The highest power factor is sought among the dopings of 10¹⁷ to 10²¹ per cm³ that give the coefficient the carriers' own sign, and leave the Fermi level within 0.5 eV of the gap. At 300, 600 and 900 K it is still rising at one of those limits."]}, "run_times": {"this_property": ["r²SCAN+SOC single point with band energies, 2 runs (10 atoms, 98 k-points): 12 s (bands at 60 k-points) and 29 s (bands at 254 k-points) on 16 vCPUs (Intel Xeon).", "BoltzTraP2, band interpolation and Boltzmann transport (10 atoms, 22 bands, 274 irreducible k-points): 13 s on 4 vCPUs (Intel Xeon).", "BoltzTraP2, band interpolation and search for valleys (10 atoms, 22 bands, 274 irreducible k-points): 3 s on 4 vCPUs (Intel Xeon).", "Together these used 12 vCPU-minutes."]}}